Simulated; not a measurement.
{"stack_from_the_bottom_up": "NiAl(110) | RhAl(110)", "subject": "The electrical resistance and the adhesion of a clean, sharp join of two conductors, as at the floor of a via in a chip's wiring.", "series": ["Sharp joins with NiAl(110) (what changes is the other conductor, and with it the match of the lattices)", "Sharp joins with RhAl(110) (what changes is the other conductor, and with it the match of the lattices)"], "method": {"structure": "Plane-wave PAW r²SCAN in our DFT code, at 0 K, with a smooth cutoff centred on 480 eV and no spin–orbit coupling. The slab has 40 atoms and 24 Å², with vacuum beyond it and a dipole correction. Its crystals share one plane lattice, at which each bulk was relaxed along the normal. Each lead's outer planes keep that bulk's spacing, and the upper ones move as one block. The rest was relaxed with 32 k-points in the plane and 0.2 eV of Gaussian smearing, without spin.", "search": "The learned potentials PET-MAD-XS and PET-MAD proposed forms, in 360 relaxations and short anneals. Those varied each crystal's translation and twin, and the number of each lead's atoms at its face (by whole formula units), which come from or go to its bulk. 2 of 2 independent searches ended within 0.01 J/m² of PET-MAD's lowest. r²SCAN relaxed 1 form, and the lowest that kept both leads' crystals whole is given. The faces, their terminations and orientation, and the repeat were chosen, and not searched. The interfaces were kept sharp, so mixing and reaction weren't tried.", "resistance": "Landauer transmission at zero bias between two semi-infinite perfect crystals, from plane-wave PAW DFT in our DFT code, in r²SCAN, PBEsol and LAK (the meta-GGA of Lebeda, Aschebrock and Kümmel), all on one structure. The junction's potential comes from a slab of 84 atoms, with about 15 Å or more of each crystal, k-points that span 38 Å or more, a Gaussian smearing of 0.1 eV and no search for lower electronic states. Each crystal's potential comes from a bulk run of its own. The plane waves fade out smoothly around 480 eV in r²SCAN, 360 eV in PBEsol and 570 eV in LAK. The conductance per area, G, is averaged over the electrons' energies at 300 K, with the atoms at rest, and is summed over 202 inequivalent k-points in r²SCAN, on a fixed mesh of 20×20. With G₁ and G₂ the perfect crystals' ballistic conductances, the specific resistance is 1/G − (1/G₁ + 1/G₂)/2, a formula that takes the arriving electrons' directions to be randomised. 1 fΩ m² is 10⁻¹⁵ Ω m².", "adhesion": "The work of adhesion parts two materials. A bare lead is left with a perfect, pure face, for which any atoms come from or go to its bulk. Each half keeps the stack's plane lattice, and was shaken and relaxed by r²SCAN, with no search for reconstructions. The energies are single points with 72 k-points and 0.15 eV of smearing, extrapolated to none, each with a search for lower electronic states, which tries other magnetic orders in r²SCAN only. PBEsol and RPBE use r²SCAN's structures, scaled evenly to their own mean volume of the two leads."}, "checks_and_errors": {"resistance": "This method missed its lab check. On sharp joins of 27 pairs of elemental metals, the main method differed from the resistances measured in cold, mostly sputtered multilayers by a factor of 1.8 on average, with 16 too high, and several off by over threefold. A magnet counted by a quarter of the sum of its two spins' resistances. Without the 4 pairs that mix most in those samples the mean factor was 1.6. Where two pairs' measurements differ by over 75%, it ordered them rightly 83% of the time. Through a layer of h-BN it was many orders of magnitude under the one measurement, whose transferred sheet may not have been in clean contact. We found no usable measurement for a conducting liner, a residue or a compound's join. As a second code, SIESTA with TBtrans repeated 88 of our smaller junctions in PBEsol, on the same structures and by the same formula. Of those, 53 had a liner or residue, and 81 were drawn at random. It gave no result on 2 more. It hadn't finished 2 more. Our DFT code's whole resistance differed from SIESTA's by a median 1.9%, and by at most 17%.", "adhesion": "Works of adhesion missed our lab check, on 12 similar pairs, nearly all with Cu. Clean cells at 0 K differed from the measurements, most of which were made hot, by 99% of their size on average (10 too high).", "our_tests_of_these_stacks": "In 12 stacks, longer leads with refined k-points moved the resistance by under 4%, but by 9% through graphene. In eight, denser k-points moved the work by under 1%. Relaxing 4 Å more of each lead moved the work by up to 3%, and the resistance by up to 4% in six joins and by 5, 9 and 21% through three crystalline films. In 12 joins drawn at random, a search of twice the effort from another seed found a form over 0.01 J/m² lower once, by 0.02 J/m². Another orientation can change both values far more. ", "limits": "A real join is often rough, mixed or contaminated. A small repeat has no widely spaced misfit dislocations, and fixes the crystals' orientation and strain."}, "layers_in_r²SCAN": {"lower NiAl": {"crystal": "CsCl type", "surface_cells": 2, "principal_strains_in_the_plane_percent": [2.0, 2.0], "strain_along_the_normal_percent": -1.3}, "upper RhAl": {"crystal": "CsCl type", "surface_cells": 2, "principal_strains_in_the_plane_percent": [-1.9, -1.9], "strain_along_the_normal_percent": 1.4, "least_angle_between_its_closest_rows_and_those_of_the_crystal_below_deg": 0}, "atoms_added_to_the_lower_and_the_upper_lead's_perfect_face": [0, 0]}, "resistance": {"by_method": {"r²SCAN": {"specific_resistance_fOhm_m2": 2.29, "conductance_per_fOhm_m2": 0.2541, "perfect_crystal's_ballistic_conductance_per_fOhm_m2": {"lower NiAl": 1.0, "upper RhAl": 0.435}, "percent_of_channels_reflected": {"lower NiAl": 74.7, "upper RhAl": 41.6}, "percent_that_must_reflect_for_want_of_a_channel_at_the_same_wavevector_of_this_cell": {"lower NiAl": 67.0, "upper RhAl": 24.0}, "change_in_the_resistance_on_every_other_k_point_percent": 1.9}, "PBEsol": {"specific_resistance_fOhm_m2": 2.21, "conductance_per_fOhm_m2": 0.2621, "perfect_crystal's_ballistic_conductance_per_fOhm_m2": {"lower NiAl": 1.01, "upper RhAl": 0.449}, "percent_of_channels_reflected": {"lower NiAl": 74.1, "upper RhAl": 41.6}, "percent_that_must_reflect_for_want_of_a_channel_at_the_same_wavevector_of_this_cell": {"lower NiAl": 66.0, "upper RhAl": 24.0}, "change_in_the_resistance_on_every_other_k_point_percent": 2.7}, "LAK": {"specific_resistance_fOhm_m2": 2.39, "conductance_per_fOhm_m2": 0.2455, "perfect_crystal's_ballistic_conductance_per_fOhm_m2": {"lower NiAl": 0.998, "upper RhAl": 0.422}, "percent_of_channels_reflected": {"lower NiAl": 75.4, "upper RhAl": 41.8}, "percent_that_must_reflect_for_want_of_a_channel_at_the_same_wavevector_of_this_cell": {"lower NiAl": 68.0, "upper RhAl": 24.0}, "change_in_the_resistance_on_every_other_k_point_percent": 1.7}}, "range_across_methods_as_percent_of_their_mean": 7.8, "what_it_adds_to_a_via_of_10_by_10_nm_in_r²SCAN_ohm": 22.9, "specific_resistance_if_the_join_scattered_every_electron_at_random_from_r²SCAN's_leads_fOhm_m2": 1.65}, "adhesion": {"lower NiAl | upper RhAl": {"work_of_adhesion_J_m2": {"r²SCAN": 3.72, "PBEsol": 3.82, "RPBE": 3.03}, "work_functions_of_the_parted_faces_in_r²SCAN_eV": {"lower half": 4.84, "upper half": 4.95}}}, "with_copper_for_comparison": {"Cu(111) | NiAl(110)": {"specific_resistance_fOhm_m2": {"r²SCAN": 0.364, "PBEsol": 0.358, "LAK": 0.374}, "work_of_adhesion_J_m2": {"r²SCAN": 2.78, "PBEsol": 2.93, "RPBE": 2.12}}}, "bonds_and_charges_in_r²SCAN": {"lower NiAl | upper RhAl": {"spacing_of_the_two_first_layers_A": 2.07, "their_ranges_of_heights_A": [0.07, 0.04], "pairs_of_the_two_materials": {"Al-Al": {"shortest_A": 2.93}, "Al-Rh": {"shortest_A": 2.58, "within_3.16_A": {"per_nm2": 16.6, "mean_A": 2.58}}, "Ni-Al": {"shortest_A": 2.48, "within_3.01_A": {"per_nm2": 16.6, "mean_A": 2.48}}, "Ni-Rh": {"shortest_A": 2.91, "within_3.26_A": {"per_nm2": 16.6, "mean_A": 2.91}}}, "atoms_at_the_interface": {"lower NiAl": {"Al": {"atoms": 2, "mean_bader_charge_e": 1.94}, "Ni": {"atoms": 2, "mean_bader_charge_e": -1.68}}, "upper RhAl": {"Rh": {"atoms": 2, "mean_bader_charge_e": -2.37}, "Al": {"atoms": 2, "mean_bader_charge_e": 2.12}}}}, "the leads' deeper relaxed planes": {"lower NiAl": {"Al": {"atoms": 4, "mean_bader_charge_e": 1.85}, "Ni": {"atoms": 4, "mean_bader_charge_e": -1.88}}, "upper RhAl": {"Rh": {"atoms": 4, "mean_bader_charge_e": -2.16}, "Al": {"atoms": 4, "mean_bader_charge_e": 2.18}}}, "net_bader_charge_e_per_nm2": {"lower NiAl": 1.8, "upper RhAl": -1.8}}, "structure": {"about": "The relaxed slab. Its first 8 atoms and its next 8 are perfect crystal, which the lower and the upper lead continue.", "cell_A": [[5.0596, 0.0, 0.0], [1.6865, 4.7702, 0.0], [0.0, 0.0, 32.0]], "atoms_A": [["Al", 2.53, 0.0, 8.5], ["Al", 0.843, 2.385, 8.5], ["Ni", 0.0, 0.0, 8.5], ["Ni", 3.373, 2.385, 8.5], ["Al", 2.53, 3.578, 6.5], ["Al", 4.216, 1.193, 6.5], ["Ni", 5.06, 3.578, 6.5], ["Ni", 1.687, 1.193, 6.5], ["Rh", 1.699, 1.196, 22.967], ["Rh", 5.072, 3.582, 22.967], ["Al", 4.229, 1.196, 22.967], ["Al", 2.543, 3.582, 22.967], ["Rh", 3.386, 2.389, 25.103], ["Rh", 0.013, 0.004, 25.103], ["Al", 0.856, 2.389, 25.103], ["Al", 2.543, 0.004, 25.103], ["Al", 2.537, 3.581, 14.462], ["Al", 4.224, 1.196, 14.462], ["Ni", 5.068, 3.581, 14.532], ["Ni", 1.695, 1.196, 14.532], ["Al", 0.847, 2.387, 12.498], ["Al", 2.534, 0.001, 12.498], ["Ni", 3.377, 2.386, 12.479], ["Ni", 0.003, 0.001, 12.479], ["Al", 4.218, 1.193, 10.494], ["Al", 2.531, 3.578, 10.494], ["Ni", 1.688, 1.193, 10.479], ["Ni", 5.061, 3.578, 10.479], ["Rh", 3.383, 2.389, 16.583], ["Rh", 0.01, 0.004, 16.583], ["Al", 0.853, 2.389, 16.541], ["Al", 2.54, 0.004, 16.541], ["Rh", 5.071, 3.582, 18.706], ["Rh", 1.698, 1.197, 18.706], ["Al", 2.541, 3.582, 18.707], ["Al", 4.228, 1.197, 18.707], ["Rh", 0.012, 0.004, 20.831], ["Rh", 3.385, 2.389, 20.831], ["Al", 2.542, 0.004, 20.848], ["Al", 0.855, 2.389, 20.848]]}, "run_times": ["r²SCAN relaxation of a bulk crystal, in our DFT code (2 atoms): 6 s on 8 vCPUs (AMD EPYC).", "r²SCAN relaxation of a bulk crystal, in our DFT code (2 atoms): 12 s on 16 vCPUs (Intel Xeon).", "r²SCAN relaxation of the bulk crystals on their common plane lattice, in our DFT code (2 atoms): 41 s on 16 vCPUs (AMD EPYC).", "search for the stack's forms with the learned potentials PET-MAD-XS and PET-MAD, 2 runs (40 atoms): 154 to 199 s each on 16 vCPUs (AMD EPYC).", "r²SCAN relaxation of the stack, in our DFT code (40 atoms): 56 s on 16 vCPUs (AMD EPYC).", "r²SCAN single point, in our DFT code, 3 runs (20 to 40 atoms): 183 to 305 s each on 16 vCPUs (AMD EPYC, Intel Xeon).", "r²SCAN relaxation of one of the parted halves, in our DFT code, 2 runs (20 atoms): 36 to 55 s each on 16 vCPUs (Intel Xeon).", "PBEsol relaxation of a bulk crystal, in our DFT code (2 atoms): 8 s on 8 vCPUs (AMD EPYC).", "PBEsol relaxation of a bulk crystal, in our DFT code (2 atoms): 10 s on 16 vCPUs (AMD EPYC).", "PBEsol single point, in our DFT code, 3 runs (20 to 40 atoms): 136 to 396 s each on 16 vCPUs (Intel Xeon).", "RPBE relaxation of a bulk crystal, in our DFT code (2 atoms): 11 s on 8 vCPUs (AMD EPYC).", "RPBE relaxation of a bulk crystal, in our DFT code (2 atoms): 11 s on 16 vCPUs (AMD EPYC).", "RPBE single point, in our DFT code, 3 runs (20 to 40 atoms): 114 to 257 s each on 16 vCPUs (AMD EPYC, Intel Xeon).", "r²SCAN transmission in our DFT code (84 atoms): 204 s on 32 vCPUs (AMD EPYC).", "PBEsol transmission in our DFT code (84 atoms): 191 s on 32 vCPUs (AMD EPYC).", "LAK transmission in our DFT code (84 atoms): 728 s on 32 vCPUs (Intel Xeon)."]}